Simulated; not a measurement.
{"formula": "CdSiAs2", "space_group": "I-42d", "property": "spin–orbit splittings at the band edges", "method": {"name": "r²SCAN with spin–orbit coupling", "program": "dft", "known_error": "In our tests on 11 semiconductors with no atom heavier than tellurium, r²SCAN's split-off energies were typically 5% under the measured ones (in Carrier and Wei, arXiv:cond-mat/0403409), while its gaps are usually too narrow, and its spin splittings have had only one test against measurement (Sakano et al., arXiv:1205.3005)."}, "notes": ["The bands, and so the gap, were made self-consistent with spin–orbit coupling, with no atom moved.", "Coordinates of k are in the reciprocal axes of the conventional cell."], "values": {"r²SCAN_gap_without_the_coupling_eV": 1.09, "r²SCAN_gap_with_the_coupling_eV": 1.05, "valence_top_at": "near k = (0.01, 0, 0)", "conduction_bottom_at": "Γ", "valence_split_off_energy_eV": 0.29, "valence_spin_splitting_meV": 10, "valence_spin_splitting_coefficient_α_eV_Å": 0.34, "conduction_spin_splitting_meV": 0, "conduction_spin_splitting_coefficient_α_eV_Å": "under 0.05"}, "measured": ["The measured band gap is 1.55 eV, a direct gap, at an unstated temperature, taken here to be of the form with space group I-42d (quoted by Rashkeev et al., arXiv:cond-mat/9809378, 1998).", "A measured gap includes the effects of vibrations and of spin–orbit coupling, which usually narrow it, and an optical one is lower again by the exciton's binding. Where the gap is indirect, a value that isn't said to be direct or indirect may be the lowest direct gap.", "Measured: band gap 1.6 eV (chalcopyrite, 298 K).", "Measured: band gap 1.55 eV (chalcopyrite, at Γ).", "Measured: band gap 1.52 eV."], "structure": {"cell": {"a": 5.918, "c": 10.934}, "sites": [["Cd", "4a", 0, 0, 0], ["Si", "4b", 0, 0, 0.5], ["As", "8d", 0.2905, 0.25, 0.125]], "relaxed_in": "r²SCAN", "starting_structure": "a calculated one from the Materials Project"}, "ground_state": {"method": "r²SCAN", "program": "dft", "energy_above_hull_meV_per_atom": 0, "magnetic_order": "none"}, "notes_on_the_results": {"notes": ["Without the coupling, the valence edge at Γ has three levels within 284 meV. With it, the second pair of levels there lies 227 meV lower than the first, and the third 469 meV lower. That fits one threefold level which the crystal field has split, with a split-off energy of 293 meV, though the levels' orbitals weren't examined.", "Without the coupling, the conduction edge isn't a threefold level that lies clear of the other bands, so it gets no split-off energy.", "Spins at the valence edge: the band's two branches lie 9.7 meV apart. The edge lies 0.014 Å⁻¹ from Γ, where time reversal makes them meet, and 2.3 meV higher than the band there. Near Γ they part by 2αk, with a linear coefficient α of 0.34 eV Å across [0 0 1] and next to nothing along it. The spins turn the opposite way to k as k goes round the point, in Dresselhaus's pattern. Their component along any one axis makes up at most 50% of their squared length, with each direction of k weighted by its splitting squared.", "Spins at the conduction edge: the band's two branches lie within 1 meV of each other. Near Γ they have no splitting that is linear in k, or one with a coefficient under 0.05 eV Å.", "The remaining notes are on the crystal's structure and ground state.", "At its size, the gap in r²SCAN is typically 20 to 40% too narrow, by our tests, and can be under half the real one."]}, "run_times": {"this_property": ["r²SCAN+SOC single point with band energies (8 atoms, 75 k-points, with a search for the band edges): 89 s on 16 vCPUs (AMD EPYC)."]}}